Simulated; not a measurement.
{"formula": "Ti4Ta2Al3C3", "space_group": "C2/c", "property": "plasma frequency and Fermi velocity", "method": {"name": "r²SCAN", "program": "The DFT code and BoltzTraP2 26.3.1", "known_error": "In our tests on 28 metals, its plasma frequencies missed the measured ones by 13% in the median and were mostly too high, most of all in the magnets Fe and FeSn, at 1.7 and 2.6 times the measured."}, "notes": ["BoltzTraP2 interpolated the bands from 11012 irreducible k-points. The sums over the Fermi surface are at 300 K, without spin–orbit coupling. The plasma frequency is Drude's, unscreened. All electrons are taken to have one mean free path λ, which isn't calculated. Correlations that make electrons heavier are left out."], "structure": {"cell": {"a": 9.193, "b": 5.306, "c": 14.066, "beta": 102.59}, "sites": [["Ti", "8f", 0.1119, 0.0813, 0.0858], ["Ti", "8f", 0.2205, 0.0844, 0.4142], ["Ta", "8f", 0.0553, 0.4157, 0.9126], ["Al", "4e", 0, 0.9232, 0.25], ["Al", "8f", 0.1696, 0.4138, 0.2496], ["C", "4c", 0.25, 0.25, 0], ["C", "8f", 0.0835, 0.2493, 0.5]], "relaxed_in": "r²SCAN", "starting_structure": "a calculated one from the Open Quantum Materials Database"}, "values": {"plasma_frequency_eV": 3.26, "rms_fermi_velocity_1e5_m_per_s": 4.09, "resistivity_times_mean_free_path_1e-16_ohm_m2": 20.2, "lowest_plasma_frequency_eV": 3.2, "highest_plasma_frequency_eV": 3.32, "resistivity_times_mean_free_path_along_best_axis_1e-16_ohm_m2": 18.0, "resistivity_times_mean_free_path_along_worst_axis_1e-16_ohm_m2": 21.5}, "ground_state": {"method": "r²SCAN", "program": "dft", "energy_above_hull_meV_per_atom": 0, "magnetic_order": "none"}, "notes_on_the_results": {"notes": ["The plasma frequency is 3.32 eV at 20° from a, 3.28 along b and 3.20 at 20° from the normal to the ab plane, with a root mean square of 3.26. On their own k-mesh, these sums have 0.34 states per eV and atom at the Fermi level.", "The resistivity times λ is 18.0 × 10⁻¹⁶ Ω m² at 5° from the normal to the ab plane, 21.4 at 5° from a and 21.5 along b, with a harmonic mean of 20.2."]}, "run_times": {"this_property": ["r²SCAN single point with band energies, 25 runs (24 atoms, 160 k-points): from 24 s (bands at 64 k-points) to 2.1 min (bands at 1,001 k-points) on 16 vCPUs (AMD EPYC), summing to 30 min.", "BoltzTraP2, band interpolation and Boltzmann transport, 4 runs (24 atoms): from 4 s (8 bands, 64 irreducible k-points) to 11 s (9 bands, 1,313 irreducible k-points) on 4 vCPUs (AMD EPYC), summing to 24 s.", "BoltzTraP2, band interpolation and Boltzmann transport, 2 runs (24 atoms, 9 bands): 42 s (3,852 irreducible k-points) and 7.5 min (11,012 irreducible k-points) on 32 vCPUs.", "Together these used 12 vCPU-hours."]}}